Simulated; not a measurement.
{"fragment": "RuOF", "formula": "RuOF", "covered_by": "O*, 8 in the cell, or 7.9 a nm²", "face": "Ru(0001)", "about": "Part of a network of reactions for the thermal atomic layer deposition of Ru on itself. The slab was cut from the crystal at rev-vdW-DF2's lattice (a = 2.711, c = 4.276 Å), and is 6.4 Å thick, with its lowest 50% of atoms held. In rev-vdW-DF2's tests of this slab with Cl, CO and an adatom, a finer k-mesh than the energies' moved an energy of adsorption by up to 0.01 eV (0.5%), a wider cell (where the site was the same) by 0.01 eV (0.6%), and more held layers by 0.07 eV (3.3%), where the percentages are of those energies' mean size.", "method": "Plane-wave PAW DFT in our DFT code. rev-vdW-DF2 made the structures and vibrations, from starts that learned potentials proposed, and r²SCAN+rVV10, optB88-vdW and RPBE are single points on those structures. optB88-vdW is close kin to rev-vdW-DF2, so their agreement shows little. RPBE has no dispersion, so it binds large fragments too weakly, to the slab and to each other. A star marks what is adsorbed. Energies are electronic, with no zero-point energy unless they say so. PET-MAD ran with D3 dispersion. The slab is Ru64, with its lowest 32 atoms held, in a cell of 1.02 nm² by 22.5 Å, with a dipole correction. Its k-mesh is 2×2 shifted for structures and 3×3 shifted for energies, which are extrapolated from a Gaussian smearing of 0.2 eV. Each energy had a search for lower electronic states. rev-vdW-DF2's also tested for a magnet, and the other methods have spin only where it found one. In a bond or a structure the slab's atoms are marked (s) and the layer's (l), and z is from the slab's highest atom under the layer alone. Atoms count as bonded within 1.22 times the sum of their covalent radii plus 0.1 Å, and hollows of different stacking aren't told apart. Wavenumbers are with the slab held still, so by the reduced mass the stretch of a bond to one of its atoms is too low, by up to about half where that atom is much the lighter. The layer is held still too, so the stretch of a heavy atom's bond to one of its light atoms can be several times too low. The layer's copies are spectators, and whatever the equation names is added to them. Every structure has that same count, which stay whole on the slab but are arranged anew, and its energy is taken against the layer alone, as its own search arranged it, which needn't be the lowest way. What is added can squeeze the spectators into the rest of a small cell, which can cost more than on a wide face at this coverage. Only a metal atom that is added, bare or in a complex, may bond to spectators, and not if one of its ligands is their like. Any other bond to one counts as another species, and so as another step. Whether such a layer would form, or last at a process's temperature, isn't tested here.", "the_layer_alone_in_rev-vdW-DF2": {"copies_by_their_bonds": {"O to 3 Ru": 8}}, "known_errors": ["Against 9 binding energies of H, O and small molecules on Ru, Rh and Ir, derived from measurements, the mean absolute error was 0.33 eV (29% of the mean size) in rev-vdW-DF2, 0.49 (43%) in r²SCAN+rVV10, 0.33 (29%) in optB88-vdW and 0.29 (25%) in RPBE. In rev-vdW-DF2, all of them were too strong. RPBE's error is mostly that of NH₃ and two alkanes, which it binds too weakly or not at all. In rev-vdW-DF2, 7 differences between them of over 0.2 eV (0.61 on average) were 25% off, and 100% had the right sign. So rev-vdW-DF2 missed our pass mark (0.2 eV and 25%, with differences under 50% off and 85% right in sign). Trends between faces are barely tested. No measured case had a halogen, a precursor or a large ligand, or was on Mo or a compound.", "In all 26 whole reactions that were checked against tabulated enthalpies (of metal halides, carbonyls and RuO₄), all four methods put the way from the gaseous precursor to the film too far uphill, by a mean 1.6 to 1.9 eV a molecule (47% to 57% of the mean size). Their spread doesn't show this error, and how it's shared among the steps is unknown.", "That check is of clean faces. Among spectators only two values were checked, water's binding among O on Ru and CO's barrier to burning among O on Rh (with 0.44 of a layer, against the measured 0.5), and the mean absolute error was 0.18 eV (20% of the mean size) in rev-vdW-DF2, 0.33 (37%) in r²SCAN+rVV10, 0.18 (21%) in optB88-vdW and 0.27 (30%) in RPBE. These are too few for a pass.", "A lower arrangement may exist. A fragment that is no step's reactant has seldom had such a start.", "Of 161 random states and tops on covered faces, a search twice as long from another seed found one lower by over 0.1 eV for 29 (18%), by 1.12 eV at most, and only a higher one for 25. It found one for 1 of the 2 that had none.", "In 14 random cases with no spin in the narrower cells, VASP's r²SCAN+rVV10 gave the saddles' heights over their two ends within 0.008 eV of this program's on average (1.0% of their mean size), and 0.04 eV at worst."], "search": "The learned potential PET-MAD relaxed 56 starts, and then 32 changes to the lowest. Some were set aside, as it bonded to a spectator (7 starts). Another learned potential relaxed the lowest again. DFT relaxed 5 of the proposed structures.", "reaction": "RuOF(g) → RuOF*", "its_energy_eV": {"covered": {"rev-vdW-DF2": -3.78, "r²SCAN+rVV10": -4.0, "optB88-vdW": -3.69, "RPBE": -2.68, "range": "1.32 eV, 37% of their mean size (0.31 eV without RPBE)", "signs": "agree"}, "clean": {"rev-vdW-DF2": -4.97, "r²SCAN+rVV10": -5.29, "optB88-vdW": -4.9, "RPBE": -3.94}}, "rise_from_the_clean_face_eV": {"rev-vdW-DF2": 1.19, "r²SCAN+rVV10": 1.29, "optB88-vdW": 1.22, "RPBE": 1.25, "range": "0.10 eV, 8% of their mean size (0.10 eV without RPBE)", "signs": "agree"}, "in_rev-vdW-DF2": {"bonded": "Ru to 3 Ru; O to 1 Ru", "bonded_on_the_clean_face": "Ru to 3 Ru; O to 1 Ru", "bonds_to_the_slab_Å": {"Ru1–Ru(s)": [2.38, 2.49, 2.85], "O3–Ru(s)": [1.97]}, "own_bonds_Å": {"Ru1–F2": 1.85, "Ru1–O3": 1.8}, "bader_charge_e": -0.35, "bader_charges_e": {"Ru1": 0.93, "F2": -0.54, "O3": -0.74}, "work_function_eV": {"the_layer_alone": 6.06, "with_it": 6.33}, "wavenumbers_cm-1": "73 85 119 133 186 193 420 620 682", "to_the_nearest_spectators_Å": ["Ru1–O(l) 2.99", "O3–O(l) 3.38", "Ru1–O(l) 4.19"], "structure_Å": "Ru1 0.00 0.00 1.91; F2 0.12 -1.31 3.21; O3 -0.08 1.80 1.90; Ru(s) -1.55 -0.38 0.01; Ru(s) 1.26 -0.34 -0.07; Ru(s) -0.12 2.06 -0.05; O(l) -2.85 0.58 1.21; O(l) -0.17 5.11 1.21; O(l) -0.13 -4.13 1.18"}, "notes": ["Each method takes the free molecule at its own lowest spin, with 1 unpaired electron in rev-vdW-DF2, but 3 in r²SCAN+rVV10. On the surface they all began from rev-vdW-DF2's spin, so one that favours another may bind it too weakly, by up to several tenths of an eV."], "run_times": ["a search for a fragment's layers with the learned potential PET-MAD (82 atoms): 707 s on 16 vCPUs (AMD EPYC).", "anneals by molecular dynamics, and relaxations with a learned potential, and not DFT (72 atoms): 100 s on one shared H100.", "relaxations with a learned potential, and not DFT, 2 runs (72 to 75 atoms): 1 s each on one shared H100.", "rev-vdW-DF2 relaxation of a slab in our DFT code, 9 runs (72 to 75 atoms): 32 to 578 s each on 16 vCPUs (AMD EPYC, Intel Xeon).", "rev-vdW-DF2 single point on a slab in our DFT code, with a search for lower electronic states, 3 runs (72 to 75 atoms): 19 to 719 s each on 16 vCPUs (AMD EPYC).", "a search for a fragment's poses with the learned potential PET-MAD (67 atoms): 447 s on 16 vCPUs (AMD EPYC).", "a search for a fragment's poses among spectators with the learned potential PET-MAD (75 atoms): 107 s on 16 vCPUs (AMD EPYC).", "r²SCAN+rVV10 single point on a slab in our DFT code, with a search for lower electronic states, 2 runs (72 to 75 atoms): 129 to 141 s each on 16 vCPUs (AMD EPYC).", "optB88-vdW single point on a slab in our DFT code, with a search for lower electronic states, 2 runs (72 to 75 atoms): 36 to 62 s each on 16 vCPUs (AMD EPYC, Intel Xeon).", "RPBE single point on a slab in our DFT code, with a search for lower electronic states, 2 runs (72 to 75 atoms): 29 to 37 s each on 16 vCPUs (AMD EPYC).", "rev-vdW-DF2 force constants of an adsorbate by finite differences in our DFT code (75 atoms): 345 s on 16 vCPUs (Intel Xeon)."]}